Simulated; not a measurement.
{"formula": "TbIrGe", "space_group": "Pnma", "property": "plasma frequency and Fermi velocity", "method": {"name": "r²SCAN", "program": "Our DFT code and BoltzTraP2 26.3.1", "known_error": "In our tests on 28 metals, its plasma frequencies missed the measured ones by 13% in the median and were mostly too high, most of all in the magnets Fe and FeSn, at 1.7 and 2.6 times the measured."}, "notes": ["BoltzTraP2 interpolated the bands from 168 irreducible k-points. The sums over the Fermi surface are at 300 K, without spin–orbit coupling. The plasma frequency is Drude's, unscreened. All electrons are taken to have one mean free path λ, which isn't calculated. Correlations that make electrons heavier are left out.", "The remaining notes are on the crystal's structure and ground state.", "Tb is calculated as trivalent, with its 4f electrons held in the core, so their moment and levels are left out. Its PAW file is pslibrary's, regenerated with an added f projector that was set by agreement with VASP.", "The ground state's values with spin–orbit coupling are our DFT code's without it, plus the changes that VASP finds in r²SCAN, since our DFT code can't add it with our PAW files that hold 4f electrons in the core."], "structure": {"cell": {"a": 6.904, "b": 4.307, "c": 7.563}, "sites": [["Tb", "4c", 0.002, 0.25, 0.1922], ["Ir", "4c", 0.1594, 0.25, 0.567], ["Ge", "4c", 0.294, 0.25, 0.8919]], "relaxed_in": "r²SCAN", "starting_structure": "a calculated one from the Materials Project"}, "values": {"plasma_frequency_eV": 2.9, "rms_fermi_velocity_1e5_m_per_s": 4.32, "resistivity_times_mean_free_path_1e-16_ohm_m2": 26.6, "lowest_plasma_frequency_eV": 2.4, "highest_plasma_frequency_eV": 3.21, "resistivity_times_mean_free_path_along_best_axis_1e-16_ohm_m2": 20.5, "resistivity_times_mean_free_path_along_worst_axis_1e-16_ohm_m2": 34.5}, "ground_state": {"method": "r²SCAN", "program": "our DFT code", "energy_above_hull_meV_per_atom": 0, "magnetic_order_without_4f_moments": "none"}, "notes_on_the_results": {"notes": ["The plasma frequency is 3.21 eV along b, 3.04 along c and 2.40 along a, with a root mean square of 2.90. On their own k-mesh, these sums have 0.32 states per eV and atom at the Fermi level.", "The resistivity times λ is 20.5 × 10⁻¹⁶ Ω m² along b, 28.4 along c and 34.5 along a, with a harmonic mean of 26.6."]}, "run_times": {"this_property": ["Our DFT code, r²SCAN single point with band energies, 3 runs (12 atoms, 224 k-points): from 11 s (bands at 69 k-points) to 23 s (bands at 320 k-points) on 16 vCPUs (AMD EPYC), summing to 48 s.", "BoltzTraP2, band interpolation and Boltzmann transport, 2 runs (12 atoms): 3 s (6 bands, 69 irreducible k-points) and 3 s (8 bands, 168 irreducible k-points) on 4 vCPUs (AMD EPYC).", "Together these used 13 vCPU-minutes."]}}